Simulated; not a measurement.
{"formula": "Ca5ZnO6", "space_group": "C2/m", "property": "point defect", "of": {"defect": "Al on Zn's site"}, "method": {"name": "HSE06 supercell at one k-point, with the atoms held where r²SCAN left them after a search in PBEsol, and corrected for its size", "program": "VASP 6.6.1, with our DFT code for the band gap and the permittivities, and pydefect 0.10.1 for the correction"}, "notes": ["Charges from +1 to −1 were calculated, in a supercell of 72 atoms whose images lie 10.0 Å apart. There, at one mean-value k-point, away from Γ, VASP relaxed nine defect structures with PBEsol, and then, with r²SCAN, the best at each charge that the defect held. A relaxation stops, often at its first step in the second functional, once it is predicted to gain under 4 meV more in the first or 8 meV in the second, and that gain is counted. One that runs out of steps may have up to 50 meV left. The size correction (after Kumagai and Oba) uses a static permittivity of 27 to 72 by axis.", "Only the nearest neighbours are listed, so longer bonds may be left out.", "The remaining notes are on the crystal's structure and ground state.", "The gap in r²SCAN is typically 20 to 30% too narrow, by our tests."], "caution": "Some of these results are doubtful; see the notes after them.", "values": {"host_band_gap_eV": 5.14, "stable_charges": null, "transition_levels": [{"charges": "+1/-1", "above_valence_band_eV": null, "below_conduction_band_eV": null}]}, "structure": {"cell": {"a": 5.769, "b": 10.009, "c": 5.758, "beta": 109.37}, "sites": [["Ca", "2a", 0, 0, 0], ["Ca", "4g", 0, 0.3361, 0], ["Ca", "4h", 0, 0.1672, 0.5], ["Zn", "2d", 0, 0.5, 0.5], ["O", "4i", 0.2589, 0, 0.7417], ["O", "8j", 0.2444, 0.3381, 0.7465]], "relaxed_in": "r²SCAN", "starting_structure": "a calculated one from the Alexandria database"}, "ground_state": {"method": "r²SCAN", "program": "our DFT code", "energy_above_hull_meV_per_atom": 58, "magnetic_order": "none"}, "notes_on_the_results": {"notes": ["VASP then ran HSE06 on three of the defect's structures and on the perfect cell, with the atoms held. Those are the states that were stable in r²SCAN or might become so, and the hybrid hasn't tested any other charge. The valence-band top is the perfect cell's highest level, moved by r²SCAN's step from its k-point to the true top, and the gap of 5.1 eV is HSE06's by our DFT code.", "As the Fermi level rises through the gap, the defect's charge seems to go from +1 to −1. (+1/−1) isn't settled: at a charge of 0, the study in r²SCAN, with self-interaction taken out, traps its electron, and the hybrid binds it less than that study does, and by under 0.6 eV if at all, on a structure from that study. Whatever that state's energy, the charges +1 and −1 cross 4.91 eV above the valence-band top and 0.23 eV below the conduction-band bottom, so the donor level is at least that deep. The charge of −1 may not be stable at all, since the state at a charge of 0 may lie lower.", "Counting from the valence-band top, the study from r²SCAN's energies, in the same gap, has (+1/0) at 4.58 eV; (0/−1) unsettled at 5.12 eV. That study's energy at a charge of 0 isn't plain r²SCAN's, whose self-interaction tends to spread a carrier. The trapped electron's energy is taken from its orbital, as calculated in the same structure without that carrier. Not all of that study's levels are settled.", "At a charge of +1, it has 6 O at 2.05 to 2.07 Å, where Zn had 6 O at 2.27 to 2.30 Å. At a charge of −1, it has 6 O at 1.98 to 2.15 Å, where Zn had 6 O at 2.27 to 2.30 Å.", "With self-interaction taken out, the study in r²SCAN traps an electron 0.57 eV from the conduction-band bottom, at a charge of 0. Methods can differ by half an eV or more on such a carrier, even on one structure.", "These further numbers aren't settled. A state at a charge of 0 isn't counted, since a carrier is bound less than in r²SCAN with its self-interaction taken out. If it is counted, then by HSE06's own states, at +1, 0 and −1, (+1/0) lies 0.06 eV inside the conduction band.", "HSE06 often makes so wide a gap too narrow, by a few tenths of an eV or, in the widest, by over 2 eV, so levels may lie further from one edge or both than is given, and one just inside the true gap may be missed."], "on_the_method": {"known_error": "Twenty donors' levels were 0.13 eV from measured ones on average, but the eight deeper than 0.1 eV were 0.3 off and the worst 1.2."}}, "run_times": {"this_property": ["Our DFT code, r²SCAN single point (12 atoms, 4×4×4 k-mesh): 4 s on 4 vCPUs (AMD EPYC 9R45).", "Our DFT code, HSE06 single point with band energies (12 atoms, 36 k-points, bands at 4 k-points): 48 s on 16 vCPUs (AMD EPYC).", "Our DFT code, r²SCAN single point with band energies (12 atoms, 5×5×5 k-mesh, bands at 4 k-points): 12 s on 4 vCPUs (AMD EPYC).", "Our DFT code, r²SCAN DFPT Γ-point phonons, permittivity and Born charges with their ground state (12 atoms, 4×4×4 k-mesh, further k-points of its own for the field's response): 31 s on 16 vCPUs (AMD EPYC).", "pydefect, finite-size charge corrections, 14 runs: 2 to 4 s each on 4 vCPUs, summing to 36 s.", "Its runs, timed or not, include those on the perfect crystal, and the semilocal search for the defect's structures."]}}